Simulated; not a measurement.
{"formula": "C16H12N2S2", "space_group": "P2_1/m", "property": "effective masses", "method": {"name": "r²SCAN+rVV10 without spin–orbit coupling or phonons, as the bare bands' conductivity masses, averaged over each edge's carriers at 300 K", "program": "The DFT code and BoltzTraP2 26.3.1", "known_error": "We have no test on crystals of molecules or on bands as narrow as its electrons', whose masses depend strongly on the functional, and whose real carriers often hop as small polarons."}, "notes": ["A carrier's mass is the harmonic mean over directions.", "The distance to the next band is the least at one k-point, among the states within 0.1 eV of the edge.", "Values are capped at 50 mₑ. A heavier mass is only rough, and the interpolation's noise can make it far too light.", "Coordinates of k are in the reciprocal axes of the conventional cell."], "caution": "The crystal's structure or ground state is in some doubt; see the notes after the results.", "structure": {"cell": {"a": 5.174, "b": 18.167, "c": 7.015, "beta": 110.22}, "sites": [["C", "2e", -0.003, 0.25, 0.2292], ["C", "2e", 0.8648, 0.25, 0.372], ["C", "4f", 0.0115, 0.1183, 0.215], ["C", "4f", 0.0721, 0.1856, 0.1485], ["C", "4f", 0.1201, 0.6172, 0.6386], ["C", "4f", 0.1938, 0.6805, 0.5613], ["C", "4f", 0.2059, 0.2113, 0.0085], ["C", "4f", 0.3345, 0.1758, 0.8879], ["C", "4f", 0.4668, 0.5625, 0.2819], ["H", "4f", 0.0597, 0.0666, 0.1577], ["H", "4f", 0.1621, 0.5641, 0.5847], ["H", "4f", 0.2954, 0.6786, 0.4493], ["H", "4f", 0.2617, 0.5865, 0.2193], ["H", "4f", 0.4251, 0.0848, 0.5673], ["H", "4f", 0.4514, 0.5028, 0.2877], ["N", "4f", 0.4558, 0.2133, 0.7781], ["S", "4f", 0.34, 0.0796, 0.8824]], "relaxed_in": "r²SCAN+rVV10", "starting_structure": "a measured one from the Crystallography Open Database"}, "values": {"electron_mass_mₑ": 3.5, "electron_masses_by_direction_mₑ": {"at 6° from [10−1]": 1.4, "at 12° from [101]": 6.0, "along b": "over 50"}, "electron_density_of_states_mass_mₑ": 5.2, "effective_density_of_conduction_states_at_300_K_per_cm3": 3e+20, "conduction_bottom_at": "zone-boundary point k = (0.5, 0, 0)", "distance_to_the_next_conduction_band_eV": 0.0, "hole_mass_mₑ": 2.6, "hole_masses_by_direction_mₑ": {"at 13° from a": 1.4, "along b": 3.2, "at 13° from the normal to the ab plane": 7.5}, "hole_density_of_states_mass_mₑ": 2.8, "effective_density_of_valence_states_at_300_K_per_cm3": 1.2e+20, "valence_top_at": "zone-boundary point k = (0.5, 0, 0)", "distance_to_the_next_valence_band_eV": 0.0}, "ground_state": {"method": "r²SCAN+rVV10", "program": "dft", "energy_above_hull_meV_per_atom": 219, "magnetic_order": "none"}, "notes_on_the_results": {"notes": ["Electrons, whose edge lies at the zone-boundary point k = (0.5, 0, 0): 1.44 mₑ at 6° from [10−1], 6.03 at 12° from [101] and 5000 along b, with a harmonic mean of 3.49. Their density-of-states mass, with all bands and valleys, is 5.24 mₑ. Two bands meet at the edge, to within 5 meV.", "The remaining notes are on the crystal's structure and ground state.", "In our tests on crystals of molecules, so narrow a gap in r²SCAN+rVV10 was typically 25 to 40% narrower than HSE06's, which may itself be too narrow."]}, "run_times": {"this_property": ["r²SCAN+rVV10 single point with band energies, 6 runs (64 atoms, 20 k-points): from 9 s (bands at 1 k-point) to 73 s (bands at 320 k-points) on 16 vCPUs, summing to 3.6 min.", "BoltzTraP2, band interpolation and Boltzmann transport (64 atoms, 4 bands, 360 irreducible k-points): 4 s on 4 vCPUs (AMD EPYC).", "Together these used 59 vCPU-minutes."]}}